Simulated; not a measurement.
{"material": "amorphous SiO₂/largely crystalline HfO₂ with an oxide layer of 50% Ra and 50% Zr", "family": "dipole layers between amorphous silica and largely crystalline hafnia", "design": {"dopant": "Zr", "codopant": "Ra", "share": 50}, "added_cations_1e14_per_cm2": {"Ra": 3.63, "Zr": 3.63}, "method": "Learned potentials made this structure. NEP89 quenched the two films, and PET-MAD relaxed them, and then, with every mass set to 25 u, melted the middle of the stack at 5000 K, held it at 3200 K for 4.5 ps, cooled it to 1400 K in 9 ps and then to 100 K, and relaxed it. r²SCAN at 500 eV (PAW, Γ point, dipole correction) then relaxed it for up to 12 steps, towards 0.12 eV/Å. Atoms tagged 0 stayed where the potentials put them, and those tagged 2 moved as one body. The undoped stacks' and crystalline oxides' values were calculated beforehand in the DFT code, with the same PAW files. A threshold shift is the vacuum step of a blank, which is the same stack with a layer of HfO₂, less this stack's.", "check_against_measurements": "This method missed its check: for six elements, differences between mean shifts were 0.32 V off, where 0.25 was allowed and predicting no change gives 0.44. That supports a large change's direction, and not its size. The other quantities are unchecked. No measured shift was compared for Ra. No measured shift was compared for Zr.", "limits": "There is no silicon channel, gate metal or fixed charge, and the layer was put at the interface by hand. The potentials have no explicit long-range electrostatics. PET-MAD's energies favour large dipoles more than r²SCAN's do, so it probably exaggerates differences between layers. The slab's free faces can set its gap. The melt's height is fixed by an assumed volume for each oxide, which the added thickness mostly repeats.", "note": "This is one small glass. Its step scatters from glass to glass by 0.6 to 1.2 V, depending on the layer, so only the mean of many is a prediction. A state's shares are as the DFT code divides it among the atoms, and another division would give other shares.", "zero_of_the_shifts": "The blank only adds HfO₂ to HfO₂, which should shift nothing, yet its vacuum step lies 0.26 ± 0.05 V from that of the stack with no layer, for an unknown cause. So the zero of these shifts is unsure by about that much, and those from the blank were mostly more negative than the measured ones.", "threshold_shift_of_all_cells_V": {"mean": -0.737, "standard_error": 0.071, "cells": 128, "mean_from_the_stack_with_no_layer": -0.472}, "r2SCAN": {"vacuum_step_hafnia_less_silica_eV": -1.036, "slab_gap_eV": 3.525, "highest_filled_state_shares": {"Si": 0.0, "O": 0.95, "Hf": 0.02, "Zr": 0.03, "Ra": 0.01}, "lowest_empty_state_shares": {"Si": 0.02, "O": 0.55, "Hf": 0.08, "Zr": 0.04, "Ra": 0.32}, "threshold_shift_V": -0.205, "largest_force_left_eV_per_angstrom": 0.107, "dopants": {"Ra": {"effective_coordination_number": 6.43, "oxygen_bond_angstrom": 2.814, "share_of_its_oxygens_on_Si": 0.31, "share_of_its_oxygens_on_Hf": 0.65}, "Zr": {"effective_coordination_number": 5.03, "oxygen_bond_angstrom": 2.065, "share_of_its_oxygens_on_Si": 0.37, "share_of_its_oxygens_on_Hf": 0.53}}, "Si_O_Si_bridges": 44, "oxygens_on_one_Si": 8, "O_O_bonds": 0}, "structure_from_the_learned_potentials": {"cell_angstrom": [10.5, 10.5, 30.0], "elements": "Si Si O O O O Si Si O Si Si Si O O Si O O O O O Si Si Si O Si Si O O Si Si O Si O O O O O Si Si O O O O O O O O O O O Si O Si O O O Si O O O Si O O O O O O O O Si Si O O O O O Hf Hf Hf O O O Hf O O O O O Hf O Hf O Hf O O O O Hf O O Hf O Hf Hf Hf O O Hf Hf O Hf O O O O O Hf O O O O O Hf Hf Hf O Hf O Hf O O O O O O Hf O O O O O Hf O Hf Zr O O Ra O Zr O Zr O O O O Ra Zr O O O Ra O Ra", "tags": "11101110100010000010101010011111000100001110011001001010010111100110010111211111121212222121212112221222111211222212111221212112221111222222112111111111111111111111", "positions_angstrom": [[3.265, 10.404, 13.05], [8.322, 0.835, 9.434], [1.937, 5.683, 9.836], [2.651, 1.291, 7.482], [6.794, 0.574, 11.898], [1.439, 0.152, 10.443], [3.639, 7.924, 14.422], [8.625, 1.405, 6.373], [9.15, 6.119, 11.5], [2.862, 2.906, 7.413], [1.826, 6.92, 8.766], [10.411, 3.842, 6.323], [4.176, 4.842, 10.98], [6.499, 3.457, 7.646], [7.624, 4.631, 7.69], [4.256, 3.054, 6.492], [7.015, 5.874, 6.866], [8.949, 10.359, 5.95], [6.63, 5.621, 11.511], [7.37, 8.236, 5.825], [0.057, 10.201, 11.191], [3.783, 0.12, 7.52], [2.815, 4.387, 10.223], [3.461, 9.398, 6.489], [7.866, 6.063, 10.516], [7.291, 8.768, 9.031], [8.755, 1.414, 8.016], [10.496, 9.412, 16.954], [9.724, 1.872, 13.383], [7.268, 2.088, 11.772], [0.385, 3.027, 13.274], [3.668, 5.016, 14.288], [2.096, 7.242, 5.62], [6.136, 8.044, 8.141], [7.091, 1.838, 5.887], [3.021, 6.472, 13.939], [9.135, 4.276, 7.236], [0.604, 6.722, 6.107], [6.324, 7.329, 6.677], [3.176, 3.6, 8.871], [2.348, 1.26, 12.967], [0.176, 8.781, 11.935], [8.049, 2.142, 10.359], [7.843, 4.937, 9.254], [9.776, 2.42, 5.741], [7.538, 7.651, 10.178], [1.838, 8.266, 9.691], [1.421, 3.504, 6.906], [3.222, 7.095, 7.942], [8.267, 2.524, 13.012], [3.409, 7.758, 6.464], [8.639, 8.682, 8.072], [5.476, 4.6, 11.889], [4.869, 7.239, 5.956], [5.089, 8.142, 13.758], [10.0, 7.893, 5.842], [8.78, 8.806, 6.423], [2.77, 3.738, 13.842], [7.026, 10.352, 9.279], [5.984, 3.07, 11.832], [1.922, 2.822, 12.783], [5.097, 4.866, 13.477], [10.106, 0.75, 12.333], [5.224, 0.85, 7.296], [3.758, 9.966, 8.981], [9.441, 8.622, 14.872], [2.078, 3.381, 11.281], [0.204, 5.249, 5.486], [0.657, 6.54, 7.724], [2.658, 9.614, 10.139], [5.748, 2.313, 6.774], [9.42, 10.342, 10.07], [9.764, 1.404, 14.915], [6.202, 2.455, 20.829], [7.828, 2.472, 24.508], [6.181, 0.763, 18.825], [7.614, 5.718, 18.784], [4.976, 4.12, 20.346], [8.948, 10.32, 16.021], [8.202, 1.498, 17.278], [3.544, 9.694, 20.371], [2.578, 5.977, 24.502], [9.644, 7.897, 20.414], [10.27, 2.475, 24.451], [8.771, 4.016, 18.632], [7.83, 5.971, 24.503], [2.571, 9.476, 24.506], [10.223, 7.728, 22.494], [8.974, 7.724, 24.081], [7.851, 7.637, 19.426], [6.388, 9.472, 22.981], [0.969, 2.532, 20.892], [8.975, 0.721, 24.083], [0.849, 4.104, 18.763], [7.501, 4.219, 22.691], [5.331, 8.37, 18.552], [8.865, 9.875, 19.847], [3.722, 0.723, 24.081], [4.974, 0.722, 22.496], [7.503, 0.72, 22.695], [2.293, 2.642, 19.264], [4.974, 7.721, 22.494], [3.722, 7.725, 24.078], [3.724, 4.224, 24.083], [10.34, 0.665, 20.363], [6.104, 9.501, 20.835], [3.234, 7.132, 19.131], [1.138, 5.977, 22.975], [7.075, 9.374, 18.79], [6.274, 3.928, 18.786], [6.388, 5.971, 22.98], [7.502, 7.723, 22.693], [4.974, 4.222, 22.498], [10.225, 0.723, 22.495], [0.691, 9.392, 20.857], [10.271, 5.976, 24.448], [4.666, 8.037, 20.4], [7.745, 8.183, 12.946], [3.641, 2.549, 20.752], [2.252, 7.727, 22.687], [2.253, 0.726, 22.69], [3.443, 4.564, 18.932], [6.387, 2.469, 22.981], [7.547, 2.339, 19.017], [1.135, 9.476, 22.976], [8.957, 2.248, 20.432], [4.752, 0.807, 20.328], [10.266, 9.476, 24.45], [1.138, 2.475, 22.978], [2.577, 2.476, 24.507], [0.193, 7.468, 18.809], [7.61, 9.121, 16.939], [8.89, 5.787, 20.498], [7.242, 0.047, 14.741], [5.013, 9.472, 24.448], [8.975, 4.22, 24.078], [5.019, 2.472, 24.455], [5.02, 5.976, 24.454], [7.823, 9.472, 24.514], [2.253, 4.225, 22.691], [5.742, 6.006, 20.6], [9.99, 4.099, 20.39], [10.224, 4.221, 22.493], [1.588, 6.01, 18.99], [10.288, 7.412, 16.432], [3.681, 1.42, 18.471], [1.524, 6.312, 16.934], [5.621, 1.809, 15.864], [6.069, 6.086, 17.436], [4.181, 6.304, 17.391], [2.664, 9.2, 14.046], [9.606, 7.48, 13.004], [8.805, 6.235, 17.145], [4.655, 0.36, 13.722], [0.925, 1.184, 18.751], [3.875, 7.789, 16.038], [7.004, 6.75, 15.099], [6.429, 9.684, 13.218], [0.956, 5.809, 20.863], [3.462, 9.668, 11.586], [4.024, 4.885, 15.854], [2.406, 9.662, 17.852], [10.052, 6.234, 14.623], [10.247, 3.844, 16.214]]}, "structure_after_r2SCAN": {"cell_angstrom": [10.5, 10.5, 30.0], "elements": "Si Si O O O O Si Si O Si Si Si O O Si O O O O O Si Si Si O Si Si O O Si Si O Si O O O O O Si Si O O O O O O O O O O O Si O Si O O O Si O O O Si O O O O O O O O Si Si O O O O O Hf Hf Hf O O O Hf O O O O O Hf O Hf O Hf O O O O Hf O O Hf O Hf Hf Hf O O Hf Hf O Hf O O O O O Hf O O O O O Hf Hf Hf O Hf O Hf O O O O O O Hf O O O O O Hf O Hf Zr O O Ra O Zr O Zr O O O O Ra Zr O O O Ra O Ra", "tags": "11101110100010000010101010011111000100001110011001001010010111100110010111211111121212222121212112221222111211222212111221212112221111222222112111111111111111111111", "positions_angstrom": [[3.238, 10.385, 13.022], [8.321, 0.825, 9.427], [1.915, 5.687, 9.829], [2.651, 1.291, 7.482], [6.818, 0.523, 11.99], [1.446, 0.217, 10.365], [3.608, 7.867, 14.315], [8.625, 1.405, 6.373], [9.195, 6.154, 11.432], [2.862, 2.906, 7.413], [1.826, 6.92, 8.766], [10.411, 3.842, 6.323], [4.234, 4.926, 10.811], [6.499, 3.457, 7.646], [7.624, 4.631, 7.69], [4.256, 3.054, 6.492], [7.015, 5.874, 6.866], [8.949, 10.359, 5.95], [6.689, 5.549, 11.542], [7.37, 8.236, 5.825], [0.073, 10.244, 11.122], [3.783, 0.12, 7.52], [2.828, 4.415, 10.201], [3.461, 9.398, 6.489], [7.887, 6.062, 10.515], [7.291, 8.768, 9.031], [8.755, 1.414, 8.016], [10.466, 9.346, 16.932], [9.665, 1.896, 13.299], [7.212, 2.045, 11.753], [0.335, 3.036, 13.173], [3.609, 4.983, 14.206], [2.096, 7.242, 5.62], [6.136, 8.044, 8.141], [7.091, 1.838, 5.887], [2.964, 6.428, 13.809], [9.135, 4.276, 7.236], [0.604, 6.722, 6.107], [6.324, 7.329, 6.677], [3.176, 3.6, 8.871], [2.309, 1.246, 12.948], [0.246, 8.832, 11.832], [8.016, 2.108, 10.352], [7.843, 4.937, 9.254], [9.776, 2.42, 5.741], [7.506, 7.645, 10.179], [1.82, 8.29, 9.646], [1.421, 3.504, 6.906], [3.222, 7.095, 7.942], [8.215, 2.584, 12.949], [3.409, 7.758, 6.464], [8.639, 8.682, 8.072], [5.461, 4.555, 11.765], [4.869, 7.239, 5.956], [5.084, 8.031, 13.697], [10.0, 7.893, 5.842], [8.78, 8.806, 6.423], [2.651, 3.709, 13.902], [7.026, 10.352, 9.279], [5.912, 3.009, 11.676], [1.892, 2.811, 12.766], [4.981, 4.759, 13.324], [10.049, 0.789, 12.234], [5.224, 0.85, 7.296], [3.758, 9.966, 8.981], [9.769, 8.77, 14.653], [2.159, 3.421, 11.302], [0.204, 5.249, 5.486], [0.657, 6.54, 7.724], [2.637, 9.632, 10.116], [5.748, 2.313, 6.774], [9.439, 10.33, 9.995], [9.688, 1.417, 14.823], [6.162, 2.188, 20.643], [7.768, 2.221, 24.312], [6.132, 0.469, 18.627], [7.607, 5.456, 18.549], [4.921, 3.879, 20.123], [9.003, 10.272, 15.914], [8.269, 1.059, 17.365], [3.546, 9.438, 20.19], [2.518, 5.725, 24.305], [9.553, 7.652, 20.253], [10.21, 2.224, 24.254], [8.725, 3.709, 18.491], [7.77, 5.719, 24.307], [2.511, 9.224, 24.309], [10.163, 7.476, 22.298], [8.914, 7.472, 23.884], [7.746, 7.381, 19.272], [6.328, 9.22, 22.784], [0.935, 2.309, 20.71], [8.915, 0.47, 23.886], [0.827, 3.914, 18.557], [7.441, 3.967, 22.495], [5.335, 8.115, 18.294], [8.796, 9.619, 19.686], [3.662, 0.472, 23.884], [4.914, 0.471, 22.3], [7.443, 0.468, 22.498], [2.251, 2.436, 19.098], [4.914, 7.47, 22.298], [3.662, 7.473, 23.881], [3.664, 3.973, 23.886], [10.294, 0.418, 20.155], [6.089, 9.253, 20.629], [3.223, 6.923, 18.974], [1.078, 5.725, 22.778], [7.149, 9.125, 18.487], [6.219, 3.635, 18.569], [6.328, 5.719, 22.783], [7.442, 7.472, 22.496], [4.914, 3.971, 22.301], [10.165, 0.472, 22.299], [0.638, 9.162, 20.676], [10.211, 5.724, 24.252], [4.698, 7.802, 20.206], [7.752, 8.158, 13.027], [3.609, 2.279, 20.569], [2.192, 7.476, 22.49], [2.193, 0.475, 22.493], [3.394, 4.333, 18.8], [6.327, 2.218, 22.784], [7.528, 2.074, 18.947], [1.075, 9.225, 22.779], [8.931, 2.007, 20.342], [4.717, 0.55, 20.13], [10.206, 9.225, 24.254], [1.078, 2.224, 22.781], [2.517, 2.224, 24.31], [0.101, 7.267, 18.671], [7.972, 8.623, 16.766], [8.85, 5.544, 20.311], [7.128, -0.046, 14.921], [4.953, 9.22, 24.252], [8.915, 3.969, 23.882], [4.959, 2.22, 24.258], [4.96, 5.724, 24.258], [7.763, 9.221, 24.317], [2.193, 3.974, 22.495], [5.667, 5.756, 20.418], [9.969, 3.875, 20.187], [10.164, 3.97, 22.296], [1.553, 5.826, 18.759], [10.053, 7.405, 16.344], [3.646, 1.229, 18.243], [1.314, 6.236, 16.757], [5.342, 1.657, 16.11], [6.136, 5.86, 17.188], [4.31, 6.345, 17.263], [2.64, 9.149, 13.958], [9.646, 7.567, 12.958], [8.775, 5.902, 16.983], [4.611, 0.311, 13.735], [0.912, 0.977, 18.601], [3.797, 7.764, 15.928], [7.012, 6.158, 14.691], [6.406, 9.631, 13.342], [0.922, 5.575, 20.651], [3.439, 9.681, 11.548], [4.064, 4.914, 15.736], [2.342, 9.404, 17.75], [9.802, 6.237, 14.517], [10.36, 3.893, 16.026]]}, "run_times": ["melt and quench of 2 cells with the learned potential PET-MAD, 64 runs (164 atoms): 1,951 to 5,797 s each on 4 vCPUs (AMD EPYC, Intel Xeon).", "r²SCAN relaxation, 128 runs (164 atoms): 260 to 1,866 s each on 16 vCPUs (AMD EPYC, Intel Xeon).", "HSE06 single point, 4 runs (164 atoms): 632 to 1,075 s each on 16 vCPUs (AMD EPYC, Intel Xeon)."]}